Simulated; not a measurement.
{"formula": "TmSb", "space_group": "Fm-3m", "property": "orbital make-up of the electronic states", "method": {"name": "r²SCAN+rVV10, with Löwdin's projections of the states", "program": "our DFT code", "known_error": "In our tests on 61 crystals, our DFT code and VASP agreed within 0.05 eV on a centre and 1 point on a share nine times in ten, but another choice of orbitals often changes a share by 10 to 60% of itself, and typically moves a centre by 0.1 eV, or by 0.3 for an early metal's d and 0.7 for a metal's p."}, "notes": ["Our DFT code projects the states on free atoms' orbitals, made orthogonal by Löwdin's method, and our own script averages over energy, so counts and shares are approximate.", "A shell's centre is the mean energy of the middle 80% of its filled states, over all its element's atoms, and its marks are the means around their 10% and 90% points. Its count includes its share of the bonds, so a formally empty shell has one too.", "Energies are from the Fermi level, and states are counted down to −17 eV. A shell may have gaps between its marks, so its centre is a mean and needn't be a level. Weight in a distant band can pull a mark far out, and the centre too.", "Densities of states are of both spins, and are converged to about 5%, except beside narrow peaks and in dips. Those at the Fermi level are averaged over about 0.1 eV, so beside a steep edge they take in its tail.", "The rest of the states lies in shells that aren't named, such as most elements' outer s, or in no orbital, as between the atoms. Most metals' empty p shells aren't projected on, so their neighbours' counts and shares take in part of that weight.", "The d shell of Tm is wide enough to take in part of the neighbours' states, so its weight in the filled states and at the Fermi level can be too high.", "These states are calculated without spin–orbit coupling, which would split Sb 5p.", "The remaining notes are on the crystal's structure and ground state.", "Tm is calculated as trivalent, with its 4f electrons held in the core, so their moment and levels are left out. Its PAW file is pslibrary's, regenerated with an added f projector that was set by agreement with VASP.", "The ground state's values with spin–orbit coupling are our DFT code's without it, plus the changes that VASP finds in r²SCAN, since our DFT code can't add it with our PAW files that hold 4f electrons in the core."], "values": {"filled_shells": {"Tm 5d": {"electrons_per_atom": 2.0, "centre_eV": null, "lower_mark_eV": null, "upper_mark_eV": -1.2}, "Sb 5s": {"electrons_per_atom": 1.5, "centre_eV": -9.29, "lower_mark_eV": -10.0, "upper_mark_eV": -8.2}, "Sb 5p": {"electrons_per_atom": 3.9, "centre_eV": -2.42, "lower_mark_eV": -4.0, "upper_mark_eV": -1.2}}, "states_at_the_fermi_level_per_eV_per_atom": 0.11, "mean_states_per_eV_per_atom_in_ranges_from_the_fermi_level": {"−1.5 to 0 eV": 0.34, "−0.3 to 0 eV": 0.1, "0 to 0.3 eV": 0.12, "0 to 1.5 eV": 0.24}, "shares_at_the_fermi_level_percent": {"Tm 5d": 59, "Sb 5p": 38, "the rest": 3}, "states_at_the_fermi_level_per_eV_per_atom_of_its_element": {"Tm 5d": 0.13, "Sb 5s": 0.0, "Sb 5p": 0.086}}, "structure": {"cell": {"a": 6.083}, "sites": [["Tm", "4a", 0, 0, 0], ["Sb", "4b", 0.5, 0.5, 0.5]], "relaxed_in": "r²SCAN+rVV10", "starting_structure": "a measured one from the Crystallography Open Database"}, "ground_state": {"method": "r²SCAN+rVV10", "program": "our DFT code", "energy_above_hull_meV_per_atom": 0, "magnetic_order_without_4f_moments": "none"}, "notes_on_the_results": {"notes": ["Part of Tm 5d lies far down, among the s bands, which pull its lower mark down to −8.3 eV, and can pull its centre too, which comes out at −2.81 eV, so neither is given as a value.", "Within 1.5 eV of the Fermi level the density of states, per eV and atom and averaged over about 0.1 eV, is highest (0.90) at the lower end of that range. Within 1.5 eV of the Fermi level it is lowest (0.10) at −0.25 eV."]}, "run_times": {"this_property": ["Our DFT code, r²SCAN+rVV10 single point with density of states (2 atoms, 10×10×10 k-mesh, 19×19×19 k-mesh for the density of states): 6 s on 4 vCPUs (AMD EPYC)."]}}